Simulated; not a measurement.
{"formula": "Ni", "space_group": "Fm-3m", "property": "sound speeds, the Debye temperature, and rough estimates of the thermal conductivity", "method": {"name": "Christoffel's equation for sound, starting from the crystal as relaxed in r²SCAN+D3", "program": "dft", "run_in": "r²SCAN+D3", "by_quantity": ["Debye temperature, longitudinal speed of sound, transverse speed of sound: r²SCAN+D3, from the elastic constants"], "in_general": "The elastic constants, from strained cells in the ground state's own method, give the speeds and the Debye temperature. Cahill's model gives the conductivity of a glass, and Slack's formula a rough one for the crystal, with no scattering calculated and the anharmonicity guessed from Poisson's ratio. In our test on 51 measured crystals, with r²SCAN's elastic constants, Slack's was typically off by a factor of 2.6, either way. The ground state's own program gives the stresses. Our own scripts fit the elastic constants to them, and apply the published formulas."}, "values": {"longitudinal_sound_speed_of_a_polycrystal_in_km/s": 6.36, "shear_sound_speed_of_a_polycrystal_in_km/s": 3.48, "Debye_mean_of_the_sound_speeds_in_km/s": 3.83, "highest_sound_speed_in_any_direction_in_km/s": 6.81, "lowest_sound_speed_in_any_direction_in_km/s": 2.75, "acoustic_impedance_of_a_polycrystal_in_MRayl": 59.8, "Debye_temperature_from_the_elastic_constants_in_K": 524, "least_lattice_thermal_conductivity_at_300_K_by_Cahill's_model_in_W/(m_K)": 1.28, "lattice_thermal_conductivity_at_300_K_by_Slack's_formula_in_W/(m_K)": null}, "structure": {"cell": {"a": 3.46}, "sites": [["Ni", "4a", 0, 0, 0]], "relaxed_in": "r²SCAN+D3", "starting_structure": "a measured one from the Crystallography Open Database"}, "notes_on_the_results": {"notes": ["Sound, from the elastic constants by the DFT code's r²SCAN+D3: in a polycrystal 6.36 km/s lengthwise and 3.48 in shear, from a bulk modulus of 229 GPa, a shear modulus of 114 GPa and a density of 9.41 g/cm³. Its acoustic impedance is 59.8 MRayl.", "The three waves' speeds in km/s are 5.87, 4.07 and 4.07 along a. Over all directions they range from 2.75 to 6.81.", "Debye temperature: 524 K, from a mean speed of 3.83 km/s, which is over the single crystal's directions and weights the slowest waves most.", "Cahill's model gives 1.28 W/(m K) at 300 K for the conductivity that its lattice would have as a glass, which is roughly the least that it could have.", "In r²SCAN+D3 it is a metal, whose electrons carry and scatter heat, so Slack's estimate is left out."]}, "run_times": {"this_calculation": ["r²SCAN+D3 relaxation in a fixed cell for the elastic constants, 2 runs (1 atom, 33×33×33 k-mesh, spin-polarised, 1 step): 38 to 46 s each on 16 vCPUs (Intel Xeon).", "r²SCAN+D3 relaxation in a fixed cell for the elastic constants (1 atom, 33×33×33 k-mesh, spin-polarised, 1 step): 14 s on 4 vCPUs (AMD EPYC).", "Together these used 23 vCPU-minutes."]}}